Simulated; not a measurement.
{"formula": "SrTeS3", "space_group": "Pna2_1", "property": "spin–orbit splittings at the band edges", "method": {"name": "r²SCAN with spin–orbit coupling", "program": "dft", "known_error": "In our tests on 11 semiconductors with no atom heavier than tellurium, r²SCAN's split-off energies were typically 5% under the measured ones (in Carrier and Wei, arXiv:cond-mat/0403409), while its gaps are usually too narrow, and its spin splittings have had only one test against measurement (Sakano et al., arXiv:1205.3005)."}, "notes": ["The bands, and so the gap, were made self-consistent with spin–orbit coupling, with no atom moved.", "Coordinates of k are in the reciprocal axes of the conventional cell.", "The remaining notes are on the crystal's structure and ground state.", "The gap in r²SCAN+rVV10 is typically 20 to 30% too narrow, by our tests."], "caution": "The crystal's structure or ground state is in some doubt; see the notes after the results.", "values": {"r²SCAN_gap_without_the_coupling_eV": 1.59, "r²SCAN_gap_with_the_coupling_eV": 1.5, "valence_top_at": "near k = (0, 0.02, 0)", "conduction_bottom_at": "near k = (0, 0.02, 0)", "valence_spin_splitting_meV": 13, "valence_spin_splitting_coefficient_α_eV_Å": 0.34, "conduction_spin_splitting_meV": 21, "conduction_spin_splitting_coefficient_α_eV_Å": 0.56}, "structure": {"cell": {"a": 7.684, "b": 6.912, "c": 10.045}, "sites": [["Sr", "4a", 0.1056, 0.0414, 0], ["Te", "4a", 0.04, 0.5381, 0.214], ["S", "4a", 0.0368, 0.3576, 0.4965], ["S", "4a", 0.1714, 0.8205, 0.3036], ["S", "4a", 0.2058, 0.8431, 0.6833]], "relaxed_in": "r²SCAN+rVV10", "starting_structure": "a calculated one from the Alexandria database"}, "ground_state": {"method": "r²SCAN+rVV10", "program": "dft", "energy_above_hull_meV_per_atom": 25, "magnetic_order": "none"}, "notes_on_the_results": {"notes": ["Without the coupling, the conduction edge at Γ has three levels within 149 meV. With it, the second pair of levels there lies 172 meV higher than the first, and the third 289 meV higher. The closest fit to one threefold level has a split-off energy of 200 meV. That doesn't count as a value, since the fit misses one of the levels by 24 meV.", "Without the coupling, the valence edge isn't a threefold level that lies clear of the other bands, so it gets no split-off energy.", "Spins at the valence edge: the band's two branches lie 13 meV apart. The edge lies 0.019 Å⁻¹ from Γ, where time reversal makes them meet, and 2.9 meV higher than the band there. Near Γ they part by 2αk, with a linear coefficient α of 0.34 eV Å along [0 1 0], 0.24 along [1 0 0], and next to nothing at right angles to both. The spins circle round the point at right angles to k, in Rashba's pattern. Their component along any one axis makes up at most 67% of their squared length, with each direction of k weighted by its splitting squared. Rashba's pattern makes up 97% of the spins' squared length, with the same weights.", "Spins at the conduction edge: the band's two branches lie 21 meV apart. The edge lies 0.019 Å⁻¹ from Γ, where time reversal makes them meet, and 6.3 meV lower than the band there. Near Γ they part by 2αk, with a linear coefficient α of 0.56 eV Å along [0 1 0], 0.25 along [1 0 0], and next to nothing at right angles to both. The spins mix Rashba's pattern with Dresselhaus's. Their component along any one axis makes up at most 88% of their squared length, with each direction of k weighted by its splitting squared. But the spin–orbit field that splits the branches keeps less to one axis than the spins do, since they follow it more fully along some axes than along others. The field's share, which is the largest α² over the sum of α² along α's three principal axes, is 84%, and counts as the overall share. Rashba's pattern makes up 17% of the spins' squared length, with the same weights.", "The remaining notes are on the crystal's structure and ground state.", "The crystal lies 25 meV per atom above another structure of this formula, one built by analogy with a form of SrSnS₃, in space group P2_12_12_1."]}, "run_times": {"this_property": ["r²SCAN single point, 2 runs (20 atoms): 18 s (24 k-points) and 39 s (72 k-points) on 4 vCPUs (AMD EPYC).", "r²SCAN single point with band energies (20 atoms, 24 k-points, bands at 42 k-points): 19 s on 16 vCPUs (AMD EPYC).", "r²SCAN single point with band energies (20 atoms, 24 k-points, bands at 4 k-points): 20 s on 4 vCPUs (AMD EPYC).", "r²SCAN+SOC single point with band energies (20 atoms, 24 k-points, with a search for the band edges over many further k-points): 3.5 min on 16 vCPUs (AMD EPYC).", "Together these used 65 vCPU-minutes."]}}